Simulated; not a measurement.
{"formula": "ScIrGa3", "space_group": "Pm-3m", "property": "orbital make-up of the electronic states", "method": {"name": "r²SCAN, with Löwdin's projections of the states", "program": "our DFT code", "known_error": "In our tests on 61 crystals, our DFT code and VASP agreed within 0.05 eV on a centre and 1 point on a share nine times in ten, but another choice of orbitals often changes a share by 10 to 60% of itself, and typically moves a centre by 0.1 eV, or by 0.3 for an early metal's d and 0.7 for a metal's p."}, "notes": ["Our DFT code projects the states on free atoms' orbitals, made orthogonal by Löwdin's method, and our own script averages over energy, so counts and shares are approximate.", "A shell's centre is the mean energy of the middle 80% of its filled states, over all its element's atoms, and its marks are the means around their 10% and 90% points. Its count includes its share of the bonds, so a formally empty shell has one too.", "Energies are from the Fermi level, and states are counted down to −12 eV, or −17 for Sc 3d, Ga 4s and Ga 4p. A shell may have gaps between its marks, so its centre is a mean and needn't be a level. Weight in a distant band can pull a mark far out, and the centre too.", "Densities of states are of both spins, and are converged to about 5%, except beside narrow peaks and in dips. Those at the Fermi level are averaged over about 0.1 eV, so beside a steep edge they take in its tail.", "The rest of the states lies in shells that aren't named, such as most elements' outer s, or in no orbital, as between the atoms. Most metals' empty p shells aren't projected on, so their neighbours' counts and shares take in part of that weight.", "The d shell of Sc is wide enough to take in part of the neighbours' states, so its weight in the filled states and at the Fermi level can be too high.", "These states are calculated without spin–orbit coupling, which would split Ir 5d."], "values": {"filled_shells": {"Sc 3d": {"electrons_per_atom": 2.0, "centre_eV": -2.64, "lower_mark_eV": -6.8, "upper_mark_eV": -0.4}, "Ir 5d": {"electrons_per_atom": 8.0, "centre_eV": -3.45, "lower_mark_eV": -5.7, "upper_mark_eV": -1.5}, "Ga 4s": {"electrons_per_atom": 1.1, "centre_eV": -7.31, "lower_mark_eV": -10.3, "upper_mark_eV": -2.9}, "Ga 4p": {"electrons_per_atom": 2.2, "centre_eV": -4.14, "lower_mark_eV": -8.6, "upper_mark_eV": -1.1}}, "states_at_the_fermi_level_per_eV_per_atom": 0.37, "mean_states_per_eV_per_atom_in_ranges_from_the_fermi_level": {"−1.5 to 0 eV": 0.36, "−0.3 to 0 eV": 0.38, "0 to 0.3 eV": 0.31, "0 to 1.5 eV": 0.46}, "shares_at_the_fermi_level_percent": {"Ga 4p": 31, "Sc 3d": 31, "Ir 5d": 27, "Ga 4s": 8, "the rest": 3}, "states_at_the_fermi_level_per_eV_per_atom_of_its_element": {"Sc 3d": 0.58, "Ir 5d": 0.49, "Ga 4s": 0.049, "Ga 4p": 0.19}}, "structure": {"cell": {"a": 6.228}, "sites": [["Sc", "3c", 0, 0.5, 0.5], ["Ir", "3d", 0.5, 0, 0], ["Ga", "1b", 0.5, 0.5, 0.5], ["Ga", "8g", 0.2181, 0.2181, 0.2181]], "relaxed_in": "r²SCAN", "starting_structure": "a calculated one from the Alexandria database"}, "ground_state": {"method": "r²SCAN", "program": "our DFT code", "energy_above_hull_meV_per_atom": 20, "magnetic_order": "none"}, "notes_on_the_results": {"notes": ["Within 1.5 eV of the Fermi level the density of states, per eV and atom and averaged over about 0.1 eV, is highest (1.20) at the upper end of that range. Within 1.5 eV of the Fermi level it is lowest (0.19) at −0.65 eV."]}, "run_times": {"this_property": ["Our DFT code, r²SCAN single point with density of states (15 atoms, 6×6×6 k-mesh, 11×11×11 k-mesh for the density of states): 16 s on 16 vCPUs (AMD EPYC)."]}}